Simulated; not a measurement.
{"formula": "La2Pt3Sn", "space_group": "P6_3/mmc", "property": "relaxed structure and formation energy", "method": {"name": "r²SCAN", "program": "our DFT code", "known_error": "On alloys and other crystals with few anions or none in our tests, it missed measured formation enthalpies by 0.05 eV per atom and volumes by 1.5% on average. Its competing phases and elements may have used any of our builds. Put on one zero, their energies agreed within 0.13 meV per atom in nine of ten, but about one magnetic run in fifty ended in another state."}, "notes": ["A learned potential took the relaxation's first steps, and DFT finished it. No distortion of lower symmetry was looked for, except any that an order of spins or orbitals brings, so the crystal may be unstable against one.", "The values with spin–orbit coupling rest on a further run, with no atom moved. All the others leave it out. In our tests on six compounds, our DFT code and VASP differed by 0.01 eV per atom on average in the coupling's effect on the formation energy.", "The hull is built from a list of measured and predicted phases of these elements, in the same method. Most of those were relaxed by a learned potential and then loosely by DFT, which in a few left the potential's cell as it was.", "In our tests the cohesive energies of 22 transition metals missed by 0.4 eV per atom on average, and a compound carries its elements' errors in proportion.", "The states at the Fermi level are averaged over about 0.1 eV.", "A label such as Pt1 counts that element's sites, in the structure's order.", "The formation energy is relative to double hcp La, fcc Pt and grey Sn.", "Our list of phases has no other structure of this formula, so none was compared.", "r²SCAN puts grey tin, the reference for Sn, about 0.1 eV per atom too far below white tin, the metal (against the real difference in Mehl et al., arXiv:2010.07168). So a metal's formation energy can be about 0.1 eV too high for each Sn atom, as our fit to measured intermetallics also finds, with a wide scatter. That changes its energy above the hull only where elemental Sn is a competing phase."], "values": {"formation_energy_eV_per_atom": -1.086, "energy_above_hull_meV_per_atom": 77, "cohesive_energy_eV_per_atom": 5.78, "band_gap_eV": 0.0, "states_at_fermi_level_per_eV_per_atom": 0.78, "unenhanced_sommerfeld_coefficient_mJ_per_K2_per_mol_of_atoms": 1.84, "density_g_per_cm3": 11.17, "volume_Å3_per_atom": 24.31, "magnetic_order": "none", "formation_energy_with_spin_orbit_eV_per_atom": -1.063, "band_gap_with_spin_orbit_eV": 0.0, "states_at_fermi_level_with_spin_orbit_per_eV_per_atom": 0.77, "dimensions_of_bonding": 3, "is_polar": false, "nearest_neighbours_Å": {"Pt–Pt": 2.62, "Pt–Sn": 2.62, "La–Pt": 3.25}, "neighbours": {"La": "9 Pt (3 at 3.25, 3 at 3.28 and 3 at 3.38 Å), 3 Sn at 3.38 Å and 1 La at 3.90 Å", "Pt1": "3 Sn at 2.62 Å and 6 La at 3.38 Å", "Pt2": "3 Pt at 2.62 Å and 6 La (3 at 3.25 and 3 at 3.28 Å)", "Sn": "3 Pt at 2.62 Å and 6 La at 3.38 Å"}, "lowest_mixture_of_other_formulas": [{"formula": "LaPtSn", "space_group": "P-62m", "share_of_atoms": 0.5, "formation_energy_eV_per_atom": -1.159, "structure_is_from": "the Materials Project"}, {"formula": "La7Pt16", "space_group": "I-42m", "share_of_atoms": 0.383, "formation_energy_eV_per_atom": -1.148, "structure_is_by_analogy": true}, {"formula": "La3Pt4", "space_group": "R-3", "share_of_atoms": 0.117, "formation_energy_eV_per_atom": -1.23, "structure_is_from": "the Materials Project"}], "energy_above_that_mixture_meV_per_atom": 77}, "structure": {"cell": {"a": 4.537, "c": 16.364}, "sites": [["La", "4e", 0, 0, 0.1191], ["Pt", "2c", "1/3", "2/3", 0.25], ["Pt", "4f", "1/3", "2/3", 0.5011], ["Sn", "2d", "1/3", "2/3", 0.75]], "relaxed_in": "r²SCAN", "before_relaxation": {"source": "a calculated one from the Alexandria database", "space_group": "P6_3/mmc", "cell": {"a": 4.579, "c": 16.087}, "sites": [["La", "4e", 0, 0, 0.12], ["Pt", "2c", "1/3", "2/3", 0.25], ["Pt", "4f", "1/3", "2/3", 0.5012], ["Sn", "2d", "1/3", "2/3", 0.75]]}}, "notes_on_the_results": {"notes": ["No lower state came from starting with parallel or opposed spins."]}, "run_times": {"relaxation_and_ground_state": ["The learned potential PET-MAD, first guess at the structure, which DFT may not use (12 atoms): 13 s on 4 vCPUs (AMD EPYC).", "Our DFT code, r²SCAN single point, 14 runs (12 atoms): from 20 s (192 k-points, light settings) to 64 s (192 k-points, spin-polarised, light settings) on 4 vCPUs (Intel Xeon), summing to 11 min.", "Our DFT code, r²SCAN single point, 3 runs (spin-polarised, light settings): from 13 s (12 atoms, 192 k-points) to 55 s (24 atoms, 96 k-points) on 16 vCPUs (Intel Xeon), summing to 1.7 min.", "Our DFT code, r²SCAN relaxation (12 atoms, 192 k-points, 5 steps): 12 s on 16 vCPUs (Intel Xeon).", "Our DFT code, r²SCAN single point with band energies (12 atoms, 243 k-points, bands at 90 k-points): 18 s on 16 vCPUs (Intel Xeon).", "Our DFT code, r²SCAN single point with density of states (12 atoms, 98 k-points, 784-point k-mesh for the density of states): 12 s on 16 vCPUs (Intel Xeon).", "Our DFT code, r²SCAN+SOC single point with density of states (12 atoms, 98 k-points, 784-point k-mesh for the density of states): 42 s on 16 vCPUs (Intel Xeon).", "Together these used 96 vCPU-minutes."]}}